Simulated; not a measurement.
{"formula": "Mg14ZnNiO16", "space_group": "P4/mmm", "property": "altermagnetism and spin splitting", "method": {"name": "r²SCAN+U (U = 2.4 eV on Ni)", "program": "dft", "known_error": "Its classing of a given order agreed with a second analysis for all 137 antiferromagnets in our tests, so it is as sure as the calculated order and structure."}, "notes": ["The remaining notes are on the crystal's structure and ground state.", "In our tests on oxides of divalent Mn or Ni, the gap in r²SCAN with a U was mostly too narrow, by up to 1.8 eV.", "r²SCAN+U can choose the wrong magnetic order, or give one to a crystal that really has none."], "structure": {"cell": {"a": 8.413, "c": 4.208}, "sites": [["Mg", "2e", 0, 0.5, 0.5], ["Mg", "4k", 0.2505, 0.2505, 0.5], ["Mg", "4l", 0.2501, 0, 0], ["Mg", "4n", 0.251, 0.5, 0], ["Zn", "1b", 0, 0, 0.5], ["Ni", "1d", 0.5, 0.5, 0.5], ["O", "1a", 0, 0, 0], ["O", "1c", 0.5, 0.5, 0], ["O", "2f", 0, 0.5, 0], ["O", "4j", 0.25, 0.25, 0], ["O", "4m", 0.2532, 0, 0.5], ["O", "4o", 0.2492, 0.5, 0.5]], "relaxed_in": "r²SCAN+U (U = 2.4 eV on Ni)", "starting_structure": "a calculated one from the Materials Project"}, "values": {"is_altermagnet": false, "largest_spin_moment_within_a_sphere_μB": 1.68}, "ground_state": {"method": "r²SCAN+U", "program": "dft", "energy_above_hull_meV_per_atom": 7, "magnetic_order": "antiferromagnetic"}, "notes_on_the_results": {"notes": ["In the calculated order, spins are opposed in all of the Ni–Ni pairs at 4.21 Å. The real crystal's pattern can be another.", "It isn't an altermagnet, since a translation takes one spin's atoms to the other's, which makes the two spins' bands the same at every k-point. None of the orders that were searched is one."]}}